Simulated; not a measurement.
{"formula": "NiV4S8", "space_group": "P-1", "property": "band gap", "method": {"name": "HSE06, without phonons or spin–orbit coupling", "program": "dft", "known_error": "In our tests on 44 magnetic insulators of 3d metals, HSE06 missed the measured gap, mostly an edge of absorption, by 0.7 eV on average, and was usually too wide."}, "notes": ["The least direct gap is taken within one spin.", "HSE06 can open a false gap in a magnetic chalcogenide, pnictide or intermetallic compound of V, Cr, Fe, Co or Ni that is really a metal, or make a real gap far too wide: in one of our tests three times the measured one.", "Coordinates of k are in the reciprocal axes of the conventional cell.", "The remaining notes are on the crystal's structure and ground state.", "Without a U, r²SCAN can turn an insulating sulfide or selenide with moments into a metal, as r²SCAN did GaV₄S₈ in our tests, though most such metals had no gap in HSE06 either.", "r²SCAN can give a metal moments that are too large, or that the real one lacks, and can choose the wrong order."], "structure": {"cell": {"a": 6.551, "b": 6.589, "c": 6.67, "alpha": 104.04, "beta": 105.54, "gamma": 118.3}, "sites": [["Ni", "1a", 0, 0, 0], ["V", "2i", 0.2221, 0.7036, 0.9637], ["V", "2i", 0.2232, 0.7262, 0.5065], ["S", "2i", 0.2135, 0.456, 0.1745], ["S", "2i", 0.2144, 0.4403, 0.6593], ["S", "2i", 0.2948, 0.0333, 0.837], ["S", "2i", 0.3011, 0.0115, 0.318]], "relaxed_in": "r²SCAN", "starting_structure": "a calculated one from the Materials Project"}, "values": {"band_gap_eV": 0.72, "gap_type": "between opposite spins", "valence_top_at": "zone-boundary point k = (0.5, −0.5, 0)", "conduction_bottom_at": "zone-boundary point k = (0.5, −0.5, 0)", "least_direct_gap_eV": 0.92, "least_direct_gap_at": "zone-boundary point k = (0.5, −0.5, 0)"}, "ground_state": {"method": "r²SCAN", "program": "dft", "energy_above_hull_meV_per_atom": 18, "band_gap_eV": 0.0, "magnetic_order": "ferrimagnetic"}, "notes_on_the_results": {"notes": ["The valence top is in the minority spin, and the conduction bottom in the other.", "The structure was relaxed as a metal's, since r²SCAN leaves it no gap.", "The remaining notes are on the crystal's structure and ground state.", "The crystal's relaxation began in space group C2/m with 13 atoms in the primitive cell, and didn't keep that symmetry."]}, "run_times": {"this_property": ["HSE06 single point with band energies, 3 runs (13 atoms, 4×4×4 k-mesh, spin-polarised): from 7.4 min (bands at 7 k-points) to 18 min (bands at 8 k-points) on 16 vCPUs (AMD EPYC), summing to 34 min.", "PBEsol+U single point, 6 runs (13 atoms, 3×3×3 k-mesh, spin-polarised): 23 to 74 s each on 4 vCPUs (Intel Xeon), summing to 3.3 min.", "PBEsol+U search for the lowest filling of the orbitals (13 atoms, 3×3×3 k-mesh, spin-polarised, light settings): 3.5 min on 4 vCPUs (Intel Xeon).", "Together these used 9.6 vCPU-hours."]}}